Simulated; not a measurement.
{"formula": "Sr2Zn5Al", "space_group": "Cmcm", "property": "orbital make-up of the electronic states", "method": {"name": "r²SCAN, with Löwdin's projections of the states", "program": "our DFT code", "known_error": "In our tests on 61 crystals, our DFT code and VASP agreed within 0.05 eV on a centre and 1 point on a share nine times in ten, but another choice of orbitals often changes a share by 10 to 60% of itself, and typically moves a centre by 0.1 eV, or by 0.3 for an early metal's d and 0.7 for a metal's p."}, "notes": ["Our DFT code projects the states on free atoms' orbitals, made orthogonal by Löwdin's method, and our own script averages over energy, so counts and shares are approximate.", "A shell's centre is the mean energy of the middle 80% of its filled states, over all its element's atoms, and its marks are the means around their 10% and 90% points. Its count includes its share of the bonds, so a formally empty shell has one too.", "In our tests against measurement (in arXiv:1505.05245 and arXiv:2007.11150), r²SCAN put the d states of Zn and Cd 1.6 to 3.2 eV too high.", "Energies are from the Fermi level, and states are counted down to −17 eV. A shell may have gaps between its marks, so its centre is a mean and needn't be a level. Weight in a distant band can pull a mark far out, and the centre too.", "Densities of states are of both spins, and are converged to about 5%, except beside narrow peaks and in dips. Those at the Fermi level are averaged over about 0.1 eV, so beside a steep edge they take in its tail.", "The empty d shell of Sr is projected on for the shares, and not for the counts.", "The d shell of Sr is wide enough to take in part of the neighbours' states, so its weight at the Fermi level can be too high."], "caution": "Some of these results are doubtful; see the notes after them.", "values": {"filled_shells": {"Zn 3d": {"electrons_per_atom": 10.0, "centre_eV": -7.34, "lower_mark_eV": -7.7, "upper_mark_eV": -7.0}, "Al 3p": {"electrons_per_atom": 3.3, "centre_eV": -1.59, "lower_mark_eV": -4.5, "upper_mark_eV": -0.3}}, "states_at_the_fermi_level_per_eV_per_atom": 0.56, "mean_states_per_eV_per_atom_in_ranges_from_the_fermi_level": {"−1.5 to 0 eV": 0.47, "−0.3 to 0 eV": 0.58, "0 to 0.3 eV": 0.58, "0 to 1.5 eV": 0.37}, "shares_at_the_fermi_level_percent": {"Sr 4d": 39, "Al 3p": 18, "Zn 3d": 1, "the rest": 42}, "states_at_the_fermi_level_per_eV_per_atom_of_its_element": {"Sr 4d": 0.88, "Zn 3d": 0.008, "Al 3p": 0.81}}, "structure": {"cell": {"a": 4.56, "b": 16.756, "c": 9.176}, "sites": [["Sr", "4a", 0, 0, 0], ["Sr", "4c", 0, 0.2089, 0.25], ["Zn", "4c", 0, 0.4051, 0.25], ["Zn", "8f", 0, 0.1813, 0.6096], ["Zn", "8f", 0, 0.3487, 0.5142], ["Al", "4c", 0, 0.5636, 0.25]], "relaxed_in": "r²SCAN", "starting_structure": "a calculated one from the Alexandria database"}, "ground_state": {"method": "r²SCAN", "program": "our DFT code", "energy_above_hull_meV_per_atom": 62, "magnetic_order": "none"}, "notes_on_the_results": {"notes": ["Within 1.5 eV of the Fermi level the density of states, per eV and atom and averaged over about 0.1 eV, is highest (0.62) at −0.30 eV. It stays above half of that from −1.38 to +0.93 eV. Within 1.5 eV of the Fermi level it is lowest (0.22) at the upper end of that range.", "The rest of the states lies in shells that aren't named, such as most elements' outer s, or in no orbital, as between the atoms. At the Fermi level it is so large that the named shells are a poor description. Most metals' empty p shells aren't projected on, so their neighbours' counts and shares take in part of that weight."]}, "run_times": {"this_property": ["Our DFT code, r²SCAN single point with density of states, 2 runs (16 atoms, 256 k-points, 1,575-point k-mesh for the density of states): 70 to 75 s each on 16 vCPUs (AMD EPYC).", "Of these, the runs added for the analysis of the shells (methods run: r²SCAN) used 19 vCPU-minutes.", "Of these, the runs added for the analysis of the Fermi level (methods run: r²SCAN) used 20 vCPU-minutes.", "A calculation may also rest on runs that weren't added for it."]}}